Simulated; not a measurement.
{"formula": "HfZrPt4Zn2", "space_group": "P4/mmm", "property": "optical response and colour of a metal", "method": {"name": "r²SCAN", "program": "dft", "known_error": "In our tests on 21 metals, its reflectance near 633 nm missed the measured one by 4 percentage points in the median, but by 19 to 28 in copper, TiN and AuAl₂, and in an earlier test by 38 in VN."}, "notes": ["The spectrum is that of independent particles, without local fields or spin–orbit coupling. The free electrons' damping isn't calculated, but taken as 0.1 eV. The transitions between bands are smeared by 0.1 eV, and their lifetimes, which would smooth peaks and dips, are left out.", "A reflectance is a flat surface's at normal incidence, and the colour is that of its mirror reflection in daylight. They and ε are means over polarisations. The film is free-standing and has that mean ε, and the sunlight is AM1.5G. The sphere is far smaller than the wavelength, and a value for a range is a mean over photon energy.", "The lowest plasmon is taken as the first energy at which ε₁ rises through zero with an ε₂ under 2, or under 5 if that zero is sharp. The strongest peak of energy loss can lie far higher. Over 8 eV ε₁ often grazes zero, so the plasmon can be many eV wide, and another zero could have counted. Its energy hasn't been tested against measurement."], "caution": "The crystal's structure or ground state is in some doubt; see the notes after the results.", "structure": {"cell": {"a": 4.065, "c": 7.755}, "sites": [["Hf", "1a", 0, 0, 0], ["Zr", "1d", 0.5, 0.5, 0.5], ["Pt", "4i", 0, 0.5, 0.2471], ["Zn", "1b", 0, 0, 0.5], ["Zn", "1c", 0.5, 0.5, 0]], "relaxed_in": "r²SCAN", "starting_structure": "a calculated one from the Open Quantum Materials Database"}, "values": {"unscreened_plasma_energy_of_free_electrons_eV": 1.96, "polarisation_of_plasmon_and_onset": "none, as they are those of the mean ε", "lowest_plasmon_eV": 13.57, "interband_onset_eV": null, "reflectance_percent": {"450 nm": 55, "550 nm": 55, "633 nm": 54, "650 nm": 54}, "permittivity_at_633_nm": {"ε1": 9.8, "ε2": 26}, "interband_ε2": {"0.5 eV": 54, "0.75 eV": 40, "1 eV": 38, "1.25 eV": 31, "1.5 eV": 26, "2 eV": 26, "3 eV": 17, "5 eV": 11}, "colour_CIELAB": {"L*": 79, "a*": -1, "b*": 0, "C*": 1}, "sunlight_absorbed_by_an_opaque_piece_percent": 44, "daylight_through_a_10_nm_film_percent": 17, "width_of_hyperbolic_range_eV": 0.0, "absorption_of_a_small_sphere_in_water_um2_per_um3": {"400 to 700 nm": 11, "700 to 1350 nm": 4.0}, "mean_interband_ε2_from_800_to_2500_nm": 36}, "ground_state": {"method": "r²SCAN", "program": "dft", "energy_above_hull_meV_per_atom": 25, "magnetic_order": "none"}, "notes_on_the_results": {"notes": ["The free electrons' plasma energy is 1.96 eV (1.9 across c and 2.0 along c). The mean ε₁ first rises through zero at 0.20 eV, but with an ε₂ of 131 that is too damped to count as a plasmon. The lowest zero that is sharp, or has little loss, is the plasmon at 13.57 eV.", "The mean ε₂ of the transitions between bands is already over 1 at 0.3 eV, the lowest energy that is looked at, so no onset is given. A clear window, in which it stays under 1 just above the plasmon, is looked for only where the plasmon lies under 5 eV.", "At 633 nm, depending on the polarisation, it reflects 52% across c and 58% along c, a contrast of 5 points by the unrounded values.", "The absorption of a small sphere of it in water has no strong, clear peak between 0.5 and 5 eV, but rises to 45 μm² per μm³ by 5 eV. The sphere's plasmon needs ε₁ near −3.5 and a small ε₂.", "From 3.01 eV to 3.77 eV, ε₁ is negative for one polarisation and positive for another, and that is the widest of several such stretches. But to count as hyperbolic it has to be larger in size than ε₂ in both, and no such range is 0.05 eV wide. Within that stretch it comes nearest at 3.32 eV, where ε is −2.5 + 14i across c and 2.7 + 12i along c.", "The remaining notes are on the crystal's structure and ground state.", "The crystal's relaxation moved far from the starting structure.", "Spin–orbit coupling takes the ground state's density of states at the Fermi level from 0.12 to 0.06 per eV per atom."]}, "run_times": {"this_property": ["r²SCAN single point with independent-particle optics (8 atoms, 486 k-points, 138 bands, k·p interpolation between the k-points): 1.8 min on 4 vCPUs (AMD EPYC)."]}}